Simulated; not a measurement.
{"subject": "A step of wet etching: the Ge–Ge bond of Ge(GeH₃)₃–GeH₃, attacked in water by H₂O₂ with HCl, as an oxidant, with 3 further water molecules", "context": "The cluster is a free molecule that stands for one site of germanium, with no lattice to hold it. The etchant is met in the SC-2 clean. Clusters and etchants are crossed systematically, so this needn't be a workable etch, and one step's rate isn't a film's etch rate.", "cluster_smiles": "[GeH3][Ge:1]([GeH3])([GeH3])[GeH3:2]", "etchant_smiles": "[OH:3][OH:4].Cl", "numbered_atoms": "1 is the centre, 2 leaves it, and 3 or an atom like it attacks, and parts from 4. Protons on N, O, S and halogens are free to move, so the names are of the starting forms.", "total_charge": 0, "method": {"search": "A learned potential (OrbMol-v2), with a correction for the solvent that we fitted to DFT, searched at random for the complexes, intermediates and saddles, with protons passing directly or by way of the other molecules. It kept only paths on which the named etchant breaks the named bond, though a water may bind the centre too, and which leave the cluster's other bonds whole. So an attack by another of the molecules, on another bond or on a capping group may be faster. Most of that search ran on a quicker network that we taught to copy the potential, which then refined the lowest. A further search sought only a 1,2-shift, in which the oxidant's O binds one end of the bond, and the other end moves on to it as the oxidant splits. All structures are closed shells, so no path by way of radicals, or of the solid's own electrons and holes, was searched.", "structures_and_vibrations": "B3LYP-D4 in PySCF, in a C-PCM continuum of water with SMD's radii (but at least 2 Å for metals), then converged the lowest candidates, followed each saddle downhill to both its ends by relaxations in short steps, and gave the vibrations, by differences of its forces. Its basis is def2-SVP on H to F, and def2-TZVP on heavier atoms without the main groups' f functions, with diffuse functions on N, chalcogens and halogens. Every structure, vibration and energy here is from DFT or beyond. ", "energies": "Final energies are single points by PySCF, in the def2-TZVPD basis with density fitting, in SMD's continuum of water at 25 °C, with SMD18's radii for Br and I and at least 2 Å for each metal. Elements past Kr have def2's scalar-relativistic core potentials, and there is no other relativity, no spin–orbit coupling and no counterpoise correction. The second continuum is C-PCM, with 1.2 times the van der Waals radii (1.32 Å for H, and at least 2.4 Å for metals) and no surface tensions. The values in a vacuum are on the same structures. There most ions with two or more negative charges don't bind their last electrons, which only the basis holds in.", "charges_and_bond_orders": "Charges, Wiberg's bond orders (both in intrinsic atomic orbitals) and frontier levels are ωB97M-V's in SMD. Atoms are numbered by their lines in that point's own structure, and angles are in degrees.", "free_energies": "A free energy adds to each method's energy the zero-point and thermal terms of a rigid rotor and harmonic oscillator, with Grimme's free-rotor entropy for soft modes, at 1 mol/L. Each state is the lowest arrangement that was found for it, with no symmetry number or entropy of conformers, so values are for one bond. Changes of conformer and of hydrogen bonds, the moves of protons away from an intermediate's centre or within the reactants' and products' complexes, and a metal's uptake of water are all taken to be fast.", "barriers_and_rates": "The barrier is the largest rise in free energy along the path, from the separate reactants, their complex, or any intermediate that is reached before that rise's top. B3LYP-D4, with estimated thermal terms, judges which minima off the path are so reached. But where such a minimum seemed deep enough to raise the barrier, and its way in lay within about 30 kJ/mol of that top, ωB97M-V at 25 °C settles it for all methods. Every method's barrier is along the path that is lowest by ωB97M-V, which needn't be its own lowest. Rates are Eyring's, with no tunnelling or recrossing. The continuum is that of pure water at 25 °C at every temperature, which is a rough stand-in for a hot or concentrated bath, and its own entropy is counted in the energy. Bringing molecules together costs a gas's entropy here, so a barrier from the separate reactants probably grows too fast with temperature, by roughly 15 kJ/mol in 100 K, and these rates give no reliable activation energy."}, "known_errors": "These calculations missed their check against measurements, in every method. On 31 measured rates of molecules in water, ωB97M-V's barriers are 13 kJ/mol (17%) off on average, which is over a hundredfold in rate. It orders 49 of 53 clearly different pairs of molecules' rates rightly, but its differences are about as far off as the measured ones are large. Against 19 etch rates of Si, Ge and their compounds, each taken as one site's barrier, it's 27 kJ/mol (30%) off, and orders only 16 of 21 clear pairs rightly, so it doesn't predict selectivities. Its 22 activation energies are 30 kJ/mol (51%) too low on average. No molecule tested an oxidation, fluoride's attack on Si, or any bond of Si or Ge but Si–O, and nothing tested HfO₂, ZrO₂, a low-k film or any III–V compound but AlN. For bonds of Ge, ωB97M-V rightly makes SiGe slower than Si in TMAH, but with a barrier 40 kJ/mol (46%) too high. That of Ge in H₂O₂ is 57 (83%) too high, which wrongly makes it slower than Si there, though it really etches far faster. In our oxidations by peroxides, ωB97M-V is on average 14 kJ/mol (about 12% of the barrier) above CCSD(T) at 100 highest saddles whose O–O is over 1.7 Å, by up to 49, but on average level with it at 292 shorter ones. So a barrier with a long O–O is probably too high, and its choice between two mechanisms with unlike O–O lengths is unreliable. The products' complex is the lowest oxidised form that was found, which may lie further steps beyond the last saddle. In our own tests, three new searches in place of the one, with an earlier and less thorough way of following them up, moved 102 barriers by 4 kJ/mol (6%) on average, 13 of them by over 10, and by at most 26. Converging and vibrating the structures again in a triple-zeta basis on every atom moved 21 smaller cases' barriers by 1.2 kJ/mol (1.4%) on average, and by at most 4. The forces leave out the grid's response. Adding it, on a finer grid, moved 34 structures' free energies by 0.3 kJ/mol on average (0.4% of a typical barrier), and by at most 3.", "separate_reactants": {"about": "The zero of every level is the cluster alone at 1 mol/L, and the etchant together with its waters at 1 mol/L, each in the continuum. That leaves out the coming together of Cl⁻, H₃O⁺ and H₂O₂ from a dilute bath, whose free energy is +42 kJ/mol by ωB97M-V at 1 mol/L, from three waters round each.", "cluster": {"centre": "Ge2", "centre's_charge": -0.1, "centre's_neighbours": [{"atoms": "Ge2–Ge5", "group": "GeH₃, which leaves", "length_ang": 2.438, "bond_order": 0.98, "charge": 0.29}, {"atoms": "Ge2–Ge1", "group": "GeH₃", "length_ang": 2.438, "bond_order": 0.98, "charge": 0.29, "angle_from_the_leaving_atom": 110}, {"atoms": "Ge2–Ge3", "group": "GeH₃", "length_ang": 2.438, "bond_order": 0.98, "charge": 0.29, "angle_from_the_leaving_atom": 110}, {"atoms": "Ge2–Ge4", "group": "GeH₃", "length_ang": 2.438, "bond_order": 0.98, "charge": 0.29, "angle_from_the_leaving_atom": 109}], "highest_filled_eV": -9.221, "lowest_empty_eV": 1.117}, "etchant_with_its_waters": {"molecules": "H₂O₂ + Cl⁻ + H₃O⁺ + 2 H₂O", "highest_filled_eV": -9.955}}, "mechanism": "oxidation in one step", "lowest_path_found": [{"point": "the reactants' complex", "molecules": "Ge₅H₁₂ + H₂O₂ + Cl⁻ + H₃O⁺ + 2 H₂O", "free_energy_at_25_C_kJ_per_mol": {"ωB97M-V": 23.1, "PBE0-D3(BJ)": 21.8, "r²SCAN-D4": 24.3, "LC-ωPBE-D3(BJ)": 21.8, "ωB97M-V in C-PCM": 45.2}, "energy_without_thermal_terms_by_ωB97M-V_kJ_per_mol": -29.6, "centre": "Ge2", "centre's_charge": -0.11, "centre's_neighbours": [{"atoms": "Ge2–Ge5", "group": "GeH₃, which leaves", "length_ang": 2.438, "bond_order": 0.98, "charge": 0.3}, {"atoms": "Ge2–Ge1", "group": "GeH₃", "length_ang": 2.44, "bond_order": 0.98, "charge": 0.28, "angle_from_the_leaving_atom": 110}, {"atoms": "Ge2–Ge3", "group": "GeH₃", "length_ang": 2.438, "bond_order": 0.98, "charge": 0.28, "angle_from_the_leaving_atom": 109}, {"atoms": "Ge2–Ge4", "group": "GeH₃", "length_ang": 2.439, "bond_order": 0.98, "charge": 0.29, "angle_from_the_leaving_atom": 110}], "imaginary_modes_counted_as_real_per_cm": ["6i"]}, {"point": "saddle 1", "what": "Between the two ends of its descents, Ge2–O7 forms, Ge5–O7 forms, Ge2–Ge5 breaks and O6–O7 breaks.", "unstable_mode_per_cm": "558i", "that_mode_mostly_changes": ["O6–O7", "Ge2–O7", "Ge5–O7"], "free_energy_at_25_C_kJ_per_mol": {"ωB97M-V": 145.5, "PBE0-D3(BJ)": 128.6, "r²SCAN-D4": 93.4, "LC-ωPBE-D3(BJ)": 172.5, "ωB97M-V in C-PCM": 153.5}, "energy_without_thermal_terms_by_ωB97M-V_kJ_per_mol": 92.1, "centre": "Ge2", "centre's_charge": -0.07, "centre's_neighbours": [{"atoms": "Ge2–Ge5", "group": "GeH₃(O), which leaves", "length_ang": 2.557, "bond_order": 0.77, "charge": 0.38}, {"atoms": "Ge2–Ge1", "group": "GeH₃", "length_ang": 2.455, "bond_order": 0.96, "charge": 0.3, "angle_from_the_leaving_atom": 96}, {"atoms": "Ge2–Ge3", "group": "GeH₃", "length_ang": 2.44, "bond_order": 0.96, "charge": 0.32, "angle_from_the_leaving_atom": 131}, {"atoms": "Ge2–Ge4", "group": "GeH₃", "length_ang": 2.448, "bond_order": 0.96, "charge": 0.29, "angle_from_the_leaving_atom": 102}, {"atoms": "Ge2–O7", "group": "OH(Ge)(O)", "length_ang": 2.641, "bond_order": 0.17, "charge": -0.37, "hydrogen_bonds_accepted": 0, "angle_from_the_leaving_atom": 56}], "other_changing_bonds": [{"atoms": "Ge5–O7", "length_ang": 2.445, "bond_order": 0.18}, {"atoms": "O6–O7", "length_ang": 1.722, "bond_order": 0.7}]}, {"point": "the products' complex", "molecules": "Ge₅H₁₂O + H₃O⁺ + Cl⁻ + 3 H₂O", "free_energy_at_25_C_kJ_per_mol": {"ωB97M-V": -328.7, "PBE0-D3(BJ)": -314.8, "r²SCAN-D4": -321.5, "LC-ωPBE-D3(BJ)": -328.3, "ωB97M-V in C-PCM": -301.1}, "energy_without_thermal_terms_by_ωB97M-V_kJ_per_mol": -386.8, "centre": "Ge2", "centre's_charge": 0.41, "centre's_neighbours": [{"atoms": "Ge2–Ge5", "group": "GeH₃(O), which leaves", "length_ang": 3.282, "bond_order": 0, "charge": 0.8}, {"atoms": "Ge2–Ge1", "group": "GeH₃", "length_ang": 2.442, "bond_order": 0.97, "charge": 0.28}, {"atoms": "Ge2–Ge3", "group": "GeH₃", "length_ang": 2.447, "bond_order": 0.96, "charge": 0.27}, {"atoms": "Ge2–Ge4", "group": "GeH₃", "length_ang": 2.447, "bond_order": 0.96, "charge": 0.28}, {"atoms": "Ge2–O7", "group": "O(Ge)", "length_ang": 1.87, "bond_order": 0.68, "charge": -0.86, "hydrogen_bonds_accepted": 2}]}], "barrier": {"at_25_C_kJ_per_mol": {"ωB97M-V": 145.5, "PBE0-D3(BJ)": 128.6, "r²SCAN-D4": 93.4, "LC-ωPBE-D3(BJ)": 172.5, "ωB97M-V in C-PCM": 153.5}, "range_over_the_methods_kJ_per_mol": 79.1, "that_range_as_percent_of_ωB97M-V's_barrier": 54, "by_ωB97M-V_it_runs": "from the separate reactants to saddle 1", "its_parts_by_ωB97M-V_kJ_per_mol": {"energy_in_a_vacuum": 79.9, "the_continuum": 12.2, "zero_point_energy": -1.6, "thermal_enthalpy": 2.1, "minus_T_times_entropy": 52.9}, "the_same_rise_by_the_structures'_B3LYP-D4_kJ_per_mol": 120.2}, "rates": [{"celsius": 25, "barrier_by_ωB97M-V_kJ_per_mol": 145.5, "log10_of_the_rate_per_second_with_1_mol_per_L_of_etchant_with_its_parts_together": {"ωB97M-V": -12.7, "PBE0-D3(BJ)": -9.7, "r²SCAN-D4": -3.6, "LC-ωPBE-D3(BJ)": -17.4, "ωB97M-V in C-PCM": -14.1}}, {"celsius": 80, "barrier_by_ωB97M-V_kJ_per_mol": 155.5, "log10_of_the_rate_per_second_with_1_mol_per_L_of_etchant_with_its_parts_together": {"ωB97M-V": -10.1, "PBE0-D3(BJ)": -7.6, "r²SCAN-D4": -2.4, "LC-ωPBE-D3(BJ)": -14.1, "ωB97M-V in C-PCM": -11.3}}], "net_reaction": {"about": "That bond's reaction with the neutral reagent, between separate molecules in the continuum with no explicit water, each at 1 mol/L but for water, which is pure. The path's own products may differ from these, as by taking up water. Against eight measured equilibria, ωB97M-V's net reactions are 28 kJ/mol (109%) too favourable for the four in which HF replaces a borate's OH, and 6 (47%) off on average for the rest.", "smiles": "OO + [GeH3][Ge]([GeH3])([GeH3])[GeH3] >> O + [GeH3][O][Ge]([GeH3])([GeH3])[GeH3]", "free_energy_at_25_C_kJ_per_mol": {"ωB97M-V": -328.9, "PBE0-D3(BJ)": -312.3, "r²SCAN-D4": -323.1, "LC-ωPBE-D3(BJ)": -325.6, "ωB97M-V in C-PCM": -322.5}, "energy_without_thermal_terms_by_ωB97M-V_kJ_per_mol": -340.6}, "starts_in_the_search": 14420, "series": ["Ge–GeH₃, with H or GeH₃ on the centre, in which what changes is the number of GeH₃ groups on the centre", "Ge–GeH₃, with OH or GeH₃ on the centre, in which what changes is the number of GeH₃ groups on the centre", "Ge–GeH₃, with F or GeH₃ on the centre, in which what changes is the number of GeH₃ groups on the centre", "Ge–GeH₃, with GeH₃ or OGeH₃ on the centre, in which what changes is the number of OGeH₃ groups on the centre", "Ge(GeH₃)₃–GeH₃ with each etchant"], "structures_ang": {"the separate cluster": ["Ge 1.900 -1.438 0.512", "Ge -0.003 -0.001 0.003", "Ge -2.070 -1.262 0.287", "Ge 0.167 0.778 -2.301", "Ge 0.001 1.920 1.503", "H 1.839 -1.941 1.971", "H 1.923 -2.671 -0.418", "H 3.230 -0.673 0.327", "H -2.196 -1.788 1.734", "H -2.112 -2.474 -0.669", "H -3.300 -0.376 -0.009", "H 0.114 -0.409 -3.287", "H -0.993 1.739 -2.645", "H 1.496 1.531 -2.528", "H 1.305 2.733 1.352", "H -1.187 2.859 1.193", "H -0.115 1.471 2.976"], "the reactants' complex": ["Ge -0.913 0.565 -2.170", "Ge 1.406 1.077 -1.612", "Ge 1.622 1.546 0.771", "Ge 2.807 -0.846 -2.147", "Ge 2.141 3.021 -2.887", "O 0.401 -2.459 1.825", "O -0.084 -2.142 0.513", "Cl -0.847 -0.646 4.007", "O -2.184 0.949 1.655", "O -3.260 -2.329 2.946", "O -2.607 -1.358 0.674", "H -1.173 0.835 -3.669", "H -1.889 1.439 -1.353", "H -1.240 -0.916 -1.895", "H 2.992 2.185 1.084", "H 1.496 0.250 1.597", "H 0.519 2.522 1.241", "H 4.299 -0.532 -1.901", "H 2.422 -2.054 -1.264", "H 2.643 -1.264 -3.625", "H 2.035 2.754 -4.404", "H 3.611 3.365 -2.562", "H 1.276 4.256 -2.558", "H -0.049 -1.801 2.427", "H 0.527 -1.449 0.194", "H -1.541 1.469 1.145", "H -1.690 0.620 2.446", "H -2.483 -0.371 0.968", "H -2.530 -1.885 3.446", "H -3.102 -3.281 3.050", "H -1.668 -1.687 0.530", "H -2.937 -1.834 1.529"], "saddle 1": ["Ge 3.316 2.517 0.467", "Ge 1.283 1.384 -0.315", "Ge 2.008 -0.676 -1.405", "Ge 0.076 2.746 -1.952", "Ge -0.092 1.779 1.804", "O -0.347 -2.090 1.648", "O 0.078 -0.537 1.038", "Cl -3.486 -3.021 -0.812", "O -0.442 -3.608 -0.416", "O -1.871 -0.341 -0.714", "O -2.875 -1.905 2.054", "H 4.035 1.661 1.529", "H 4.264 2.721 -0.733", "H 2.970 3.889 1.079", "H 3.022 -0.324 -2.516", "H 2.685 -1.619 -0.392", "H 0.809 -1.397 -2.052", "H -1.044 1.919 -2.617", "H 1.057 3.211 -3.050", "H -0.551 3.988 -1.286", "H 0.607 1.265 3.072", "H 0.077 3.325 1.744", "H -1.599 1.481 1.793", "H -0.317 -2.685 0.804", "H -0.672 -0.493 0.344", "H -3.164 -0.978 2.078", "H -1.399 -3.509 -0.646", "H 0.038 -3.205 -1.159", "H -1.531 -0.099 -1.590", "H -2.384 -1.173 -0.845", "H -3.202 -2.253 1.188", "H -1.349 -1.974 1.862"], "the products' complex": ["Ge -2.368 1.517 -0.446", "Ge -1.518 -0.119 1.156", "Ge -2.841 -2.176 1.231", "Ge -1.067 0.838 3.363", "Ge 1.259 -1.868 1.191", "O 0.317 -0.603 -2.073", "O 0.151 -0.596 0.458", "Cl 3.517 1.878 -2.211", "O 1.719 1.784 0.457", "O 0.489 1.810 -2.946", "O 2.808 -1.140 -2.422", "H -3.732 2.029 0.056", "H -2.554 0.874 -1.833", "H -1.402 2.711 -0.572", "H -2.909 -2.820 -0.169", "H -2.214 -3.185 2.213", "H -4.271 -1.845 1.702", "H -0.819 -0.264 4.412", "H 0.171 1.753 3.296", "H -2.286 1.673 3.806", "H 1.139 -1.716 2.713", "H 0.756 -3.231 0.693", "H 2.651 -1.515 0.654", "H 0.293 0.370 -2.399", "H 3.154 -0.214 -2.346", "H 0.200 -0.592 -1.044", "H 1.183 0.965 0.412", "H 2.272 1.773 -0.352", "H 0.021 2.445 -2.379", "H 1.451 1.960 -2.762", "H 1.288 -0.899 -2.229", "H 3.143 -1.598 -1.633"]}, "run_times": ["search by a learned potential (OrbMol-v2) plus a model of solvation, 3 runs (32 atoms): 451 to 989 s each on 32 vCPUs (AMD EPYC).", "convergence of saddles, with the descents to their ends, by B3LYP-D4 in C-PCM water, in PySCF, 2 runs (32 atoms): 2,130 to 3,317 s each on 16 vCPUs (AMD EPYC).", "relaxation of the lowest candidates by B3LYP-D4 in C-PCM water, in PySCF, 3 runs (32 atoms): 186 to 2,224 s each on 16 vCPUs (AMD EPYC, Intel Xeon).", "vibrations by B3LYP-D4 in C-PCM water, in PySCF, 3 runs (32 atoms): 2,473 to 2,990 s each on 32 vCPUs (AMD EPYC, Intel Xeon).", "def2-TZVPD single points in PySCF, in four functionals in SMD water, and in ωB97M-V also in C-PCM and a vacuum, 3 runs (32 atoms): 1,039 to 2,487 s each on 8 vCPUs (AMD EPYC, Intel Xeon).", "search by a learned potential (OrbMol-v2) plus a model of solvation, 5 runs (15 to 18 atoms): 38 to 351 s each on 16 vCPUs (AMD EPYC, Intel Xeon).", "relaxation of the lowest candidates by B3LYP-D4 in C-PCM water, in PySCF, 2 runs (17 to 18 atoms): 110 to 352 s each on 8 vCPUs (AMD EPYC).", "vibrations by B3LYP-D4 in C-PCM water, in PySCF, 2 runs (17 to 18 atoms): 482 to 537 s each on 16 vCPUs (AMD EPYC).", "relaxation of the lowest candidates by B3LYP-D4 in C-PCM water, in PySCF, 4 runs (3 to 15 atoms): 17 to 277 s each on 4 vCPUs (AMD EPYC, Intel Xeon).", "vibrations by B3LYP-D4 in C-PCM water, in PySCF, 4 runs (3 to 15 atoms): 7 to 371 s each on 4 vCPUs (AMD EPYC, Intel Xeon).", "def2-TZVPD single points in PySCF, in four functionals in SMD water, and in ωB97M-V also in C-PCM and a vacuum, 6 runs (3 to 18 atoms): 18 to 610 s each on 4 vCPUs (AMD EPYC, Intel Xeon).", "search by a learned potential (OrbMol-v2) plus a model of solvation, 2 runs (3 to 4 atoms): 10 to 60 s each on 4 vCPUs (AMD EPYC)."]}